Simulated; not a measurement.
{"series": "Ions by the loss of O from MO(NH2)2, in the gas", "what_changes": "the central atom, M", "about": "These values are gathered from the members' own records, and the series may have further members that aren't given here. A pair of members is compared in the methods that have both. The methods disagree on it if two put it in opposite orders, each by more than any stated margin, and it's otherwise too close to tell if one is within that margin. Signs are counted likewise. A percentage is null where the mean size is within the margin. Agreement between methods doesn't show that they're right.", "quantities": [{"quantity": "the threshold at 0 K of dissociative attachment, with the electron on what is lost, in eV", "methods_and_checks": ["A threshold is the least energy that an electron has to bring for the parts at rest, with no barrier or resonance calculated, and a negative one means that the step gives out energy. Single points in PySCF, in a triple-zeta basis with diffuse functions (quadruple zeta for CCSD(T)), on ωB97X-D3(BJ) structures, with a shared spin–orbit shift and, unless the value is vertical, zero-point energy. A member may never have been made. Each ion has the lowest form that any start reached. Other isomers weren't searched for, and may lie lower. Thresholds of attachment aren't checked against measurements."], "members": [{"member": "e⁻ + VO(NH2)2 → V(NH2)2 + O⁻", "note": "ωB97M-V is 0.68 eV from CCSD(T) for this value, so the main value is unsure. CCSD(T) is unsure, since its triples move it by 1.05 eV for this value.", "ωB97M-V": 4.91, "PBE0-D3(BJ)": 5.0, "r²SCAN-D4": 5.52, "B2GP-PLYP-D3(BJ)": 5.62, "CCSD(T)": 5.6}, {"member": "e⁻ + NbO(NH2)2 → Nb(NH2)2 + O⁻", "ωB97M-V": 6.26, "PBE0-D3(BJ)": 6.23, "r²SCAN-D4": 6.42, "B2GP-PLYP-D3(BJ)": 6.64, "CCSD(T)": 6.59}, {"member": "e⁻ + TaO(NH2)2 → Ta(NH2)2 + O⁻", "ωB97M-V": 6.62, "PBE0-D3(BJ)": 6.83, "r²SCAN-D4": 7.01, "B2GP-PLYP-D3(BJ)": 6.99, "CCSD(T)": 6.86}, {"member": "e⁻ + MoO(NH2)2 → Mo(NH2)2 + O⁻", "note": "The methods disagree on the spin of MoO(NH2)2: the triplet is lower in PBE0-D3(BJ) and r²SCAN-D4, by up to 0.11 eV. The relaxed MoO(NH2)2 is taken as the singlet in every method. CCSD(T) is unsure, since its triples move it by 0.69 eV for this value.", "ωB97M-V": 5.06, "PBE0-D3(BJ)": 4.85, "r²SCAN-D4": 5.08, "B2GP-PLYP-D3(BJ)": 5.44, "CCSD(T)": 5.34}, {"member": "e⁻ + WO(NH2)2 → W(NH2)2 + O⁻", "note": "The methods disagree on the spin of W(NH2)2: the triplet is lower in ωB97M-V, by up to 0.04 eV. The relaxed W(NH2)2 is taken as the quintet in every method.", "ωB97M-V": 6.53, "PBE0-D3(BJ)": 6.36, "r²SCAN-D4": 6.61, "B2GP-PLYP-D3(BJ)": 6.93, "CCSD(T)": 6.7}], "agreement": {"margin": 0.05, "all methods": {"on_each_member's_sign": {"agree": 5, "disagree": 0}, "on_each_pair's_order": {"agree": 9, "disagree": 1}}, "PBE0-D3(BJ) against ωB97M-V": {"on_each_member's_sign": {"agree": 5, "disagree": 0}, "on_each_pair's_order": {"agree": 9, "disagree": 1}, "mean_difference": -0.022, "mean_absolute_difference_as_percent_of_the_mean_size": 2.4, "mean_absolute_difference_in_changes_between_members_as_percent_of_their_mean_size": 22.5}, "r²SCAN-D4 against ωB97M-V": {"on_each_member's_sign": {"agree": 5, "disagree": 0}, "on_each_pair's_order": {"agree": 9, "disagree": 1}, "mean_difference": 0.252, "mean_absolute_difference_as_percent_of_the_mean_size": 4.3, "mean_absolute_difference_in_changes_between_members_as_percent_of_their_mean_size": 30.5}, "B2GP-PLYP-D3(BJ) against ωB97M-V": {"on_each_member's_sign": {"agree": 5, "disagree": 0}, "on_each_pair's_order": {"agree": 9, "disagree": 1}, "mean_difference": 0.448, "mean_absolute_difference_as_percent_of_the_mean_size": 7.6, "mean_absolute_difference_in_changes_between_members_as_percent_of_their_mean_size": 14.3}, "CCSD(T) against ωB97M-V": {"on_each_member's_sign": {"agree": 5, "disagree": 0}, "on_each_pair's_order": {"agree": 9, "disagree": 1}, "mean_difference": 0.342, "mean_absolute_difference_as_percent_of_the_mean_size": 5.8, "mean_absolute_difference_in_changes_between_members_as_percent_of_their_mean_size": 23.1}}}, {"quantity": "the threshold at 0 K of dissociative ionisation, in eV", "methods_and_checks": ["A threshold is the least energy that an electron has to bring for the parts at rest, with no barrier or resonance calculated, and a negative one means that the step gives out energy. Single points in PySCF, in a triple-zeta basis with diffuse functions (quadruple zeta for CCSD(T)), on ωB97X-D3(BJ) structures, with a shared spin–orbit shift and, unless the value is vertical, zero-point energy. A member may never have been made. Each ion has the lowest form that any start reached. Other isomers weren't searched for, and may lie lower. The check that follows covers only the members that are marked as within it. On 16 measured thresholds of dissociative ionisation (of halomethanes, three hydrides and three carbonyls), ωB97M-V is off by a mean of 0.25 eV (2.1%), which passes the limit of 3% that was set beforehand, as do its trends."], "members": [{"member": "e⁻ + VO(NH2)2 → V(NH2)2⁺ + O + 2 e⁻", "note": "ωB97M-V is 0.53 eV from CCSD(T) for this value, so the main value is unsure. CCSD(T) is unsure, since its triples move it by 0.89 eV for this value.", "ωB97M-V": 13.35, "PBE0-D3(BJ)": 13.26, "r²SCAN-D4": 13.74, "B2GP-PLYP-D3(BJ)": 13.88, "CCSD(T)": 13.88}, {"member": "e⁻ + NbO(NH2)2 → Nb(NH2)2⁺ + O + 2 e⁻", "ωB97M-V": 14.06, "PBE0-D3(BJ)": 13.92, "r²SCAN-D4": 14.18, "B2GP-PLYP-D3(BJ)": 14.3, "CCSD(T)": 14.35}, {"member": "e⁻ + TaO(NH2)2 → Ta(NH2)2⁺ + O + 2 e⁻", "note": "The singlet of Ta(NH2)2⁺ lies too close to its triplet to be sure of its spin.", "ωB97M-V": 14.59, "PBE0-D3(BJ)": 14.43, "r²SCAN-D4": 14.71, "B2GP-PLYP-D3(BJ)": 14.76, "CCSD(T)": 14.77}, {"member": "e⁻ + MoO(NH2)2 → Mo(NH2)2⁺ + O + 2 e⁻", "note": "The methods disagree on the spin of MoO(NH2)2: the triplet is lower in PBE0-D3(BJ) and r²SCAN-D4, by up to 0.11 eV. The relaxed MoO(NH2)2 is taken as the singlet in every method. CCSD(T) is unsure, since its triples move it by 0.73 eV for this value.", "ωB97M-V": 13.36, "PBE0-D3(BJ)": 13.03, "r²SCAN-D4": 13.35, "B2GP-PLYP-D3(BJ)": 13.61, "CCSD(T)": 13.63}, {"member": "e⁻ + WO(NH2)2 → W(NH2)2⁺ + O + 2 e⁻", "note": "CCSD(T) is unsure, since its triples move it by 0.66 eV for this value.", "ωB97M-V": 14.47, "PBE0-D3(BJ)": 14.2, "r²SCAN-D4": 14.48, "B2GP-PLYP-D3(BJ)": 14.71, "CCSD(T)": 14.64}], "agreement": {"margin": 0.05, "all methods": {"on_each_member's_sign": {"agree": 5, "disagree": 0}, "on_each_pair's_order": {"agree": 8, "disagree": 0, "too_close_to_tell": 2}}, "PBE0-D3(BJ) against ωB97M-V": {"on_each_member's_sign": {"agree": 5, "disagree": 0}, "on_each_pair's_order": {"agree": 9, "disagree": 0, "too_close_to_tell": 1}, "mean_difference": -0.198, "mean_absolute_difference_as_percent_of_the_mean_size": 1.4, "mean_absolute_difference_in_changes_between_members_as_percent_of_their_mean_size": 17.0}, "r²SCAN-D4 against ωB97M-V": {"on_each_member's_sign": {"agree": 5, "disagree": 0}, "on_each_pair's_order": {"agree": 9, "disagree": 0, "too_close_to_tell": 1}, "mean_difference": 0.126, "mean_absolute_difference_as_percent_of_the_mean_size": 0.9, "mean_absolute_difference_in_changes_between_members_as_percent_of_their_mean_size": 25.3}, "B2GP-PLYP-D3(BJ) against ωB97M-V": {"on_each_member's_sign": {"agree": 5, "disagree": 0}, "on_each_pair's_order": {"agree": 8, "disagree": 0, "too_close_to_tell": 2}, "mean_difference": 0.286, "mean_absolute_difference_as_percent_of_the_mean_size": 2.0, "mean_absolute_difference_in_changes_between_members_as_percent_of_their_mean_size": 20.3}, "CCSD(T) against ωB97M-V": {"on_each_member's_sign": {"agree": 5, "disagree": 0}, "on_each_pair's_order": {"agree": 9, "disagree": 0, "too_close_to_tell": 1}, "mean_difference": 0.288, "mean_absolute_difference_as_percent_of_the_mean_size": 2.1, "mean_absolute_difference_in_changes_between_members_as_percent_of_their_mean_size": 23.1}}}, {"quantity": "the threshold at 0 K of dissociative attachment, with the electron on what remains, in eV", "methods_and_checks": ["A threshold is the least energy that an electron has to bring for the parts at rest, with no barrier or resonance calculated, and a negative one means that the step gives out energy. Single points in PySCF, in a triple-zeta basis with diffuse functions (quadruple zeta for CCSD(T)), on ωB97X-D3(BJ) structures, with a shared spin–orbit shift and, unless the value is vertical, zero-point energy. A member may never have been made. Each ion has the lowest form that any start reached. Other isomers weren't searched for, and may lie lower. Thresholds of attachment aren't checked against measurements."], "members": [{"member": "e⁻ + VO(NH2)2 → V(NH2)2⁻ + O", "note": "The methods disagree on the spin of V(NH2)2⁻: the triplet is lower in ωB97M-V, by up to 0.06 eV. The relaxed V(NH2)2⁻ is taken as the quintet in every method. ωB97M-V is 0.53 eV from CCSD(T) for this value, so the main value is unsure. Its own record has more doubts.", "ωB97M-V": 6.15, "PBE0-D3(BJ)": 6.03, "r²SCAN-D4": 6.72, "B2GP-PLYP-D3(BJ)": 6.76, "CCSD(T)": 6.69}, {"member": "e⁻ + NbO(NH2)2 → Nb(NH2)2⁻ + O", "note": "In the reference determinant of CCSD(T), Nb(NH2)2⁻ is a mixture of spins (⟨S²⟩ is 2.28, against 2.00 for a pure triplet), which makes CCSD(T) and B2GP-PLYP-D3(BJ) less sure.", "ωB97M-V": 7.27, "PBE0-D3(BJ)": 7.32, "r²SCAN-D4": 7.68, "B2GP-PLYP-D3(BJ)": 7.68, "CCSD(T)": 7.45}, {"member": "e⁻ + TaO(NH2)2 → Ta(NH2)2⁻ + O", "note": "In the reference determinant of B2GP-PLYP-D3(BJ), Ta(NH2)2⁻ is a mixture of spins (⟨S²⟩ is 2.30, against 2.00 for a pure triplet), which makes B2GP-PLYP-D3(BJ) less sure.", "ωB97M-V": 7.87, "PBE0-D3(BJ)": 7.93, "r²SCAN-D4": 8.34, "B2GP-PLYP-D3(BJ)": 8.21, "CCSD(T)": 7.93}, {"member": "e⁻ + MoO(NH2)2 → Mo(NH2)2⁻ + O", "note": "The methods disagree on the spin of MoO(NH2)2: the triplet is lower in PBE0-D3(BJ) and r²SCAN-D4, by up to 0.11 eV. The relaxed MoO(NH2)2 is taken as the singlet in every method. CCSD(T) is unsure, since its triples move it by 0.67 eV for this value. Its own record has more doubts.", "ωB97M-V": 5.98, "PBE0-D3(BJ)": 5.92, "r²SCAN-D4": 6.31, "B2GP-PLYP-D3(BJ)": 6.4, "CCSD(T)": 6.15}, {"member": "e⁻ + WO(NH2)2 → W(NH2)2⁻ + O", "ωB97M-V": 7.17, "PBE0-D3(BJ)": 7.19, "r²SCAN-D4": 7.64, "B2GP-PLYP-D3(BJ)": 7.57, "CCSD(T)": 7.25}], "agreement": {"margin": 0.05, "all methods": {"on_each_member's_sign": {"agree": 5, "disagree": 0}, "on_each_pair's_order": {"agree": 9, "disagree": 0, "too_close_to_tell": 1}}, "PBE0-D3(BJ) against ωB97M-V": {"on_each_member's_sign": {"agree": 5, "disagree": 0}, "on_each_pair's_order": {"agree": 10, "disagree": 0}, "mean_difference": -0.01, "mean_absolute_difference_as_percent_of_the_mean_size": 0.9, "mean_absolute_difference_in_changes_between_members_as_percent_of_their_mean_size": 9.6}, "r²SCAN-D4 against ωB97M-V": {"on_each_member's_sign": {"agree": 5, "disagree": 0}, "on_each_pair's_order": {"agree": 9, "disagree": 0, "too_close_to_tell": 1}, "mean_difference": 0.45, "mean_absolute_difference_as_percent_of_the_mean_size": 6.5, "mean_absolute_difference_in_changes_between_members_as_percent_of_their_mean_size": 11.0}, "B2GP-PLYP-D3(BJ) against ωB97M-V": {"on_each_member's_sign": {"agree": 5, "disagree": 0}, "on_each_pair's_order": {"agree": 10, "disagree": 0}, "mean_difference": 0.436, "mean_absolute_difference_as_percent_of_the_mean_size": 6.3, "mean_absolute_difference_in_changes_between_members_as_percent_of_their_mean_size": 11.4}, "CCSD(T) against ωB97M-V": {"on_each_member's_sign": {"agree": 5, "disagree": 0}, "on_each_pair's_order": {"agree": 10, "disagree": 0}, "mean_difference": 0.206, "mean_absolute_difference_as_percent_of_the_mean_size": 3.0, "mean_absolute_difference_in_changes_between_members_as_percent_of_their_mean_size": 21.6}}}]}